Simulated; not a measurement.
{"formula": "Y4MgSe7", "space_group": "Cm", "property": "band gap under pressure", "method": {"name": "r²SCAN+rVV10, from cells of slightly less and more volume with the shape and atoms relaxed, at 0 K", "program": "dft", "known_error": "In our tests of r²SCAN on nine mostly stiff crystals without moments, the gap's dE/d ln V was on average 1.0 eV from the measured one and its dE/dP 7 meV per GPa, though a soft crystal's error per GPa can be many times that."}, "caution": "Some of these results are doubtful; see the notes after them.", "structure": {"cell": {"a": 13.087, "b": 3.947, "c": 11.987, "beta": 105.2}, "sites": [["Y", "2a", 0, 0, 0], ["Y", "2a", 0.1191, 0, 0.4373], ["Y", "2a", 0.3066, 0, 0.2003], ["Y", "2a", 0.693, 0, 0.7956], ["Mg", "2a", 0.8896, 0, 0.583], ["Se", "2a", 0.0361, 0, 0.7827], ["Se", "2a", 0.2728, 0, 0.6521], ["Se", "2a", 0.3386, 0, 0.9531], ["Se", "2a", 0.507, 0, 0.5177], ["Se", "2a", 0.6611, 0, 0.056], ["Se", "2a", 0.7492, 0, 0.3647], ["Se", "2a", 0.9657, 0, 0.2215]], "relaxed_in": "r²SCAN+rVV10", "starting_structure": "a calculated one from the Alexandria database"}, "values": {"gap_slope_with_pressure_meV_per_GPa": null, "gap_slope_with_log_volume_eV": null, "least_direct_gap_slope_with_log_volume_eV": null, "hydrostatic_bulk_modulus_GPa": null}, "ground_state": {"method": "r²SCAN+rVV10", "program": "dft", "energy_above_hull_meV_per_atom": 15, "band_gap_eV": 0.98, "magnetic_order": "none"}, "notes_on_the_results": {"notes": ["Under pressure the structure rearranges, with atoms moving by up to 0.31 Å, so the numbers that follow may be far off, and don't count as results. With 2% less and more volume (steps of 0.02 in ln V), and the shape and atoms relaxed, the pressure changes by +1.34 and −1.29 GPa, which is a bulk modulus of 65.7 GPa. Each 1% of volume changes a by 0.35%, b by 0.28% and c by 0.35%, and the angles too. The r²SCAN+rVV10 gap changes by −36 meV when squeezed and by +52 meV when stretched. Those make no single slope. The squeezed side alone gives a dE/d ln V of 1.79 eV and the stretched side 2.60, and neither counts as a result. The least direct gap changes by −19 meV when squeezed and by +50 meV when stretched. Those make no single slope. The squeezed side alone gives a dE/d ln V of 0.94 eV and the stretched side 2.50, and neither counts as a result.", "The remaining notes are on the crystal's structure and ground state.", "At its size, the gap in r²SCAN+rVV10 is typically 20 to 40% too narrow, by our tests, and can be under half the real one."]}, "run_times": {"this_property": ["r²SCAN+rVV10 relaxation in a fixed cell, 9 runs (12 atoms, 120 k-points): from 21 s (3 steps) to 55 s (9 steps) on 16 vCPUs (AMD EPYC), summing to 5.2 min.", "r²SCAN+rVV10 single point with band energies, 3 runs (12 atoms): from 8 s (80 k-points, bands at 36 k-points) to 13 s (80 k-points, bands at 52 k-points) on 16 vCPUs (AMD EPYC), summing to 32 s.", "Together these used 92 vCPU-minutes."]}}